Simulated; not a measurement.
{"formula": "SrPtO3", "space_group": "Cmcm", "property": "lattice thermal conductivity", "of": {"temperature_K": 600}, "method": {"name": "the phonons' Boltzmann equation with three-phonon, four-phonon and isotope scattering, and wave-like tunnelling between branches, on forces from r²SCAN", "program": "The DFT code, phono3py 4.13 and FourPhonon 1.3, with our own scripts for the force constants", "known_error": "In our test of r²SCAN near 300 K on 44 crystals that are bonded in three dimensions, it lay typically 13% above single crystals' measured values and 50% above polycrystals', and one in ten was off by a factor of 2."}, "notes": ["The conductivity is a mean over directions, for the perfect lattice as it is at 0 K, whether or not that survives to this temperature.", "The force constants were fitted to the forces in 128 randomly displaced supercells, with Born charges found by perturbation theory with r²SCAN.", "The strongest bonds set the cubic forces' share, which says little of a loosely held atom.", "The carriers' medians are weighted by the heat that each mode carries, and that of the free path needn't be the product of the other two. These medians follow whichever modes still carry the heat, so more scattering can raise them.", "The carriers' speed along a direction is only its part that way, and the figures that name no direction are of the mean.", "Branches are counted from the lowest at each wavevector.", "The phonons' mesh has 1,050 wavevectors, and a listed mode's share of the heat is that of all its equivalent wavevectors together. The modes nearest Γ also stand for the longer waves that the mesh misses, so their shares, and those of the lowest frequencies, depend on the mesh.", "Tunnelling between branches is in the conductivity, and is left out of the shares of the heat and of the medians.", "The grains' walls are taken to scatter every phonon. The values by axis within one grain include tunnelling.", "The crystal is taken as perfectly ordered, and any mixing of its elements on one kind of site, as in a solid solution, would usually lower the conductivity, and greatly if their masses differ widely.", "Wavevectors q are in the reciprocal axes of the conventional cell.", "The values leave out spin–orbit coupling.", "The remaining notes are on the crystal's structure and ground state.", "In our tests on compounds of Rh, Ir, Pd, Pt or Au with oxygen or a halogen, the gap in r²SCAN was typically 30 to 50% narrower than HSE06's, which may itself be too wide."], "structure": {"cell": {"a": 3.206, "b": 10.28, "c": 7.56}, "sites": [["Sr", "4c", 0, 0.2483, 0.25], ["Pt", "4a", 0, 0, 0], ["O", "4c", 0, 0.9275, 0.25], ["O", "8f", 0, 0.3786, 0.5436]], "relaxed_in": "r²SCAN", "starting_structure": "a calculated one from the Open Quantum Materials Database"}, "values": {"conductivity_W_per_m_K": 13, "conductivity_by_axis_W_per_m_K": {"a": 22, "b": 6.1, "c": 10}, "isotopically_pure_conductivity_W_per_m_K": 13, "conductivity_in_100_nm_grains_W_per_m_K": 9.5, "conductivity_by_axis_within_one_100_nm_grain_W_per_m_K": {"a": 17, "b": 4.0, "c": 7.5}, "frequency_below_which_heat_is_carried_in_100_nm_grains_cm-1": {"50%": 122, "90%": 378}, "percent_of_heat_by_the_lowest_three_branches_in_100_nm_grains": 43, "lattice_thermal_diffusivity_mm2_per_s": 4.2, "isochoric_heat_capacity_MJ_per_m3_K": 3.1, "heat_carriers": {"median_free_path_nm": 22, "median_speed_km_per_s": 2.9, "median_lifetime_ps": 7.6, "percent_of_heat_capacity_that_carries_half_the_heat": 3.1}, "heat_carriers_along_the_best_direction": {"median_speed_km_per_s": 2.5, "median_lifetime_ps": 6.3, "percent_of_heat_capacity_that_carries_half_the_heat": 3.3}, "heat_carriers_along_the_worst_direction": {"median_speed_km_per_s": 2.1, "median_lifetime_ps": 12, "percent_of_heat_capacity_that_carries_half_the_heat": 0.48}, "frequency_below_which_heat_is_carried_cm-1": {"50%": 101, "90%": 249}, "percent_of_heat_by_frequency_cm-1": {"0 to 50": 21, "50 to 100": 29, "100 to 150": 24, "150 to 200": 11, "200 to 250": 6, "250 to 300": 0, "300 to 350": 1, "350 to 400": 2, "400 to 450": 0, "450 to 500": 3, "over 500": 3}, "percent_of_heat_by_branch": {"1": 17, "2": 18, "3": 19, "4": 5, "5": 7, "6": 3, "7 to 30": 31}, "modes_that_carry_the_most_heat": [{"branch": 3, "at": "q = (1/15, 0, 0)", "equivalent_wavevectors": 2, "frequency_cm-1": 43, "speed_km_per_s": 6.2, "lifetime_ps": 46, "percent_of_heat": 1.9}, {"branch": 3, "at": "q = (0, 0, 1/7)", "equivalent_wavevectors": 2, "frequency_cm-1": 38, "speed_km_per_s": 5.9, "lifetime_ps": 49, "percent_of_heat": 1.6}, {"branch": 3, "at": "q = (1/15, 0, 1/7)", "equivalent_wavevectors": 4, "frequency_cm-1": 51, "speed_km_per_s": 5.4, "lifetime_ps": 28, "percent_of_heat": 1.4}, {"branch": 3, "at": "q = (0, 1/5, 0)", "equivalent_wavevectors": 2, "frequency_cm-1": 32, "speed_km_per_s": 4.9, "lifetime_ps": 61, "percent_of_heat": 1.4}, {"branch": 3, "at": "q = (1/15, 1/5, 1/7)", "equivalent_wavevectors": 8, "frequency_cm-1": 61, "speed_km_per_s": 5.2, "lifetime_ps": 15, "percent_of_heat": 1.2}, {"branch": 2, "at": "q = (1/15, 0, 1/7)", "equivalent_wavevectors": 4, "frequency_cm-1": 36, "speed_km_per_s": 3.9, "lifetime_ps": 46, "percent_of_heat": 1.2}, {"branch": 3, "at": "q = (1/15, 1/5, 0)", "equivalent_wavevectors": 4, "frequency_cm-1": 53, "speed_km_per_s": 5.7, "lifetime_ps": 20, "percent_of_heat": 1.1}, {"branch": 2, "at": "q = (1/15, 1/5, 1/7)", "equivalent_wavevectors": 8, "frequency_cm-1": 41, "speed_km_per_s": 3.6, "lifetime_ps": 28, "percent_of_heat": 1.1}], "heat_capacity_weighted_anharmonic_linewidth_percent_of_frequency": 1.5, "cubic_forces_at_classical_thermal_displacements_percent_of_harmonic": 20, "four_phonon_percent_of_heat_carrying_phonons_scattering": 10, "tunnelling_percent_of_conductivity": 2}, "ground_state": {"method": "r²SCAN", "program": "dft", "energy_above_hull_meV_per_atom": 0, "magnetic_order": "none"}, "notes_on_the_results": {"notes": ["The conductivity would be 13% higher without four-phonon scattering, and 6% lower in the relaxation-time approximation.", "Our own correction for the longest sound waves, which phono3py's mesh samples poorly, gives 7% of the conductivity.", "By the fitted force constants, the lowest optical mode at Γ is 107 cm⁻¹, moving the atoms mostly along a, with 91% of its kinetic energy on Sr; and the lowest mode of the waves that double the cell, at q = (0, 0, 1/2), is 56 cm⁻¹, moving the atoms mostly along a, with 55% of its kinetic energy on Pt, 30% on Sr and 15% on O. A mode can be low because its atoms are heavy, so these shares needn't show which atom is held most loosely.", "A separate calculation of its harmonic spectrum, by frozen waves, found no imaginary mode at its own wavevectors."]}, "run_times": {"this_property": ["Drawing of randomly displaced supercells: 2 s on 4 vCPUs (Intel Xeon).", "r²SCAN single point, 66 runs: from 7 s (40 atoms, 15 k-points) to 34 s (50 atoms, 36 k-points) on 16 vCPUs (AMD EPYC), summing to 15 min.", "r²SCAN single point, 66 runs: from 11 s (30 atoms, 12 k-points) to 30 s (40 atoms, 12 k-points) on 4 vCPUs (AMD EPYC), summing to 24 min.", "r²SCAN DFPT permittivity and Born charges with their ground state (10 atoms, 160 k-points, further k-points of its own for the field's response): 18 s on 16 vCPUs (AMD EPYC).", "phono3py and FourPhonon, phonon Boltzmann transport with three-phonon scattering and randomly sampled four-phonon processes, after a fit of force constants to given forces (10 atoms, 1,050 three-phonon q-points): 6.3 min on 16 vCPUs (AMD EPYC).", "Together these used 7.2 vCPU-hours."]}}